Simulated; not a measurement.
{"formula": "MnRu3", "space_group": "Pmmn", "property": "relaxed structure and formation energy", "method": {"name": "r²SCAN", "program": "dft", "known_error": "On magnetic metals in our tests, it missed measured formation enthalpies by 0.08 eV per atom and volumes by 2% on average. Its competing phases and elements may have used any of our builds. Put on one zero, their energies agreed within 0.13 meV per atom in nine of ten, but about one magnetic run in fifty ended in another state."}, "notes": ["A learned potential took the relaxation's first steps, and DFT finished it. No distortion of lower symmetry was looked for, except any that an order of spins or orbitals brings, so the crystal may be unstable against one.", "The hull is built from a list of measured and predicted phases of these elements, in the same method. Most of those were relaxed by a learned potential and then loosely by DFT, which in a few left the potential's cell as it was.", "In our tests the cohesive energies of 22 transition metals missed by 0.4 eV per atom on average, and a compound carries its elements' errors in proportion.", "The states at the Fermi level are averaged over about 0.1 eV.", "A label such as Ru1 counts that element's sites, in the structure's order.", "The formation energy is relative to antiferromagnetic δ-Mn (lower in r²SCAN than its usual form) and hcp Ru.", "The calculation leaves out spin–orbit coupling, which is strong on Ru, and can change or remove the moments, and with them the order and any gap.", "r²SCAN can give a metal moments that are too large, or that the real one lacks, and can choose the wrong order."], "structure": {"origin_choice": 2, "cell": {"a": 4.287, "b": 5.358, "c": 4.67}, "sites": [["Mn", "2a", 0.25, 0.25, 0.1654], ["Ru", "2b", 0.25, 0.75, 0.1627], ["Ru", "4e", 0.25, 0.5009, 0.663]], "relaxed_in": "r²SCAN", "before_relaxation": {"source": "a calculated one from the Alexandria database", "space_group": "Pmmn", "origin_choice": 2, "cell": {"a": 4.241, "b": 5.371, "c": 4.658}, "sites": [["Mn", "2a", 0.25, 0.25, 0.1634], ["Ru", "2b", 0.25, 0.75, 0.1595], ["Ru", "4e", 0.25, 0.5013, 0.6702]]}}, "values": {"formation_energy_eV_per_atom": -0.012, "energy_above_hull_meV_per_atom": 49, "cohesive_energy_eV_per_atom": 5.54, "band_gap_eV": 0.0, "states_at_fermi_level_per_eV_per_atom": 0.78, "unenhanced_sommerfeld_coefficient_mJ_per_K2_per_mol_of_atoms": 1.85, "density_g_per_cm3": 11.09, "volume_Å3_per_atom": 13.41, "magnetic_order": "antiferromagnetic", "kind_of_order_is_decided_in_this_method": true, "net_moment_μB_per_formula_unit": 0.0, "dimensions_of_bonding": 3, "is_polar": false, "nearest_neighbours_Å": {"Mn–Ru": 2.63, "Ru–Ru": 2.63}, "neighbours": {"Mn": "12 Ru at 2.63 to 2.70 Å [anticuboctahedron]", "Ru1": "4 Mn (2 at 2.63 and 2 at 2.68 Å) and 8 Ru (4 at 2.66 and 4 at 2.69 Å) [anticuboctahedron]", "Ru2": "8 Ru at 2.63 to 2.69 Å and 4 Mn (2 at 2.65, 1 at 2.68 and 1 at 2.70 Å) [anticuboctahedron]"}, "shortest_distances_of_other_pairs_Å": {"Mn–Mn": 3.76}, "lowest_mixture_of_other_formulas": [{"formula": "MnRu", "space_group": "Pm-3m", "share_of_atoms": 0.5, "formation_energy_eV_per_atom": -0.122, "structure_is_by_analogy": true}, {"formula": "Ru", "share_of_atoms": 0.5}], "energy_above_that_mixture_meV_per_atom": 49}, "notes_on_the_results": {"notes": ["Another structure of this formula, one from the Materials Project in space group P6_3/mmc, lies 14 meV per atom below the crystal. That structure has a formation energy of −0.026 eV per atom and 13.5 Å³ per atom, and is listed with 8 atoms in its primitive cell. On its own mesh of k-points, that structure's gap is zero in r²SCAN."]}, "run_times": {"relaxation_and_ground_state": ["The learned potential PET-OMat, first guess at the structure, which DFT may not use (8 atoms): 9 s on 4 vCPUs (Intel Xeon).", "r²SCAN single point, 2 runs (8 atoms, spin-polarised): 20 s (96 k-points) and 52 s (420 k-points, light settings) on 4 vCPUs (AMD EPYC).", "r²SCAN relaxation, 3 runs (spin-polarised): from 12 s (8 atoms, 360 k-points, 7 steps) to 23 s (16 atoms, 192 k-points, 5 steps) on 16 vCPUs (AMD EPYC), summing to 58 s.", "r²SCAN single point, 5 runs (8 atoms, spin-polarised, light settings): from 16 s (432 k-points) to 23 s (420 k-points) on 4 vCPUs (AMD EPYC), summing to 89 s.", "r²SCAN single point, 10 runs (spin-polarised): from 8 s (16 atoms, 210 k-points, light settings) to 21 s (16 atoms, 432 k-points) on 16 vCPUs, summing to 2.5 min.", "r²SCAN single point with band energies (16 atoms, 432 k-points, bands at 195 k-points, spin-polarised): 38 s on 16 vCPUs (AMD EPYC).", "Together these used 77 vCPU-minutes."]}}